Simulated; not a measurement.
{"formula": "Cu2TeBr6", "space_group": "R-3", "property": "effective masses", "method": {"name": "r²SCAN+rVV10 without spin–orbit coupling or phonons, as the bare bands' conductivity masses, averaged over each edge's carriers at 300 K", "program": "The DFT code and BoltzTraP2 26.3.1", "known_error": "We have no test on bands as narrow as its holes', whose masses depend strongly on the functional, and whose real carriers often hop as small polarons, while in our tests the electrons' masses of 12 semiconductors were 8% off HSE06's."}, "notes": ["A carrier's mass is the harmonic mean over directions.", "The distance to the next band is the least at one k-point, among the states within 0.1 eV of the edge.", "Spin–orbit coupling on its heavy atoms can change the masses markedly.", "Coordinates of k are in the reciprocal axes of the conventional cell.", "The remaining notes are on the crystal's structure and ground state.", "r²SCAN binds monovalent Cu in halides too weakly against divalent Cu and the metal, by 0.3 to 0.5 eV for each Cu atom in our tests against measurement. So it makes the real CuCl, CuBr and CuI unstable, and halides with less Cu too stable.", "r²SCAN+rVV10 puts Cu's and Ag's filled d levels too high, so such a compound's gap is typically 1 to 2 eV too narrow, and can close.", "With spin–orbit coupling a gap in r²SCAN+rVV10 is usually too narrow, so it needn't be nearer the real one than the gap without."], "caution": "Some of these results are doubtful; see the notes after them.", "structure": {"cell": {"a": 6.763, "c": 18.889}, "sites": [["Cu", "6c", 0, 0, 0.2571], ["Te", "3a", 0, 0, 0], ["Br", "18f", 0.0154, 0.3406, 0.0841]], "relaxed_in": "r²SCAN+rVV10", "starting_structure": "a calculated one, made by putting other elements into a structure from the Materials Project or the Crystallography Open Database and relaxing it with the learned potential PET-OMat"}, "values": {"electron_mass_mₑ": 0.87, "electron_masses_by_direction_mₑ": {"in the ab plane": 0.61, "along c": 7.0}, "electron_density_of_states_mass_mₑ": 1.8, "effective_density_of_conduction_states_at_300_K_per_cm3": 6.1e+19, "conduction_bottom_at": "near k = (0, 0, 0.63)", "distance_to_the_next_conduction_band_eV": 0.18, "hole_mass_mₑ": 4.1, "hole_masses_by_direction_mₑ": {"in the ab plane": 3.4, "along c": 7.2}, "hole_density_of_states_mass_mₑ": 13, "effective_density_of_valence_states_at_300_K_per_cm3": 1.2e+21, "valence_top_at": "zone-boundary point k = (0, 0.5, 1)", "distance_to_the_next_valence_band_eV": 0.0}, "ground_state": {"method": "r²SCAN+rVV10", "program": "dft", "energy_above_hull_meV_per_atom": 39, "magnetic_order": "none"}, "notes_on_the_results": {"notes": ["With spin–orbit coupling the conduction bottom is at Γ, so the electrons' masses may differ from these."]}, "run_times": {"this_property": ["r²SCAN+rVV10 single point with band energies, 2 runs (9 atoms, 50 k-points): 9 s (bands at 1 k-point) and 13 s (bands at 40 k-points) on 4 vCPUs (Intel Xeon).", "r²SCAN+rVV10 single point with band energies, 4 runs (9 atoms, 50 k-points): from 8 s (bands at 279 k-points) to 41 s (bands at 320 k-points) on 16 vCPUs (Intel Xeon), summing to 94 s.", "BoltzTraP2, band interpolation and Boltzmann transport (9 atoms, 7 bands, 552 irreducible k-points): 7 s on 4 vCPUs (AMD EPYC).", "Together these used 27 vCPU-minutes."]}}